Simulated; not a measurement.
{"formula": "Pd5Pt6Zn", "space_group": "Immm", "property": "relaxed structure and formation energy", "method": {"name": "r²SCAN", "program": "dft", "known_error": "On alloys and other crystals with few anions or none in our tests, it missed measured formation enthalpies by 0.05 eV per atom and volumes by 1.5% on average. Its competing phases and elements may have used any of our builds. Put on one zero, their energies agreed within 0.13 meV per atom in nine of ten, but about one magnetic run in fifty ended in another state."}, "notes": ["A learned potential took the relaxation's first steps, and DFT finished it. No distortion of lower symmetry was looked for, except any that an order of spins or orbitals brings, so the crystal may be unstable against one.", "The values with spin–orbit coupling rest on a further run, with no atom moved. All the others leave it out.", "The hull is built from a list of measured and predicted phases of these elements, in the same method. Most of those were relaxed by a learned potential and then loosely by DFT, which in a few left the potential's cell as it was.", "In our tests the cohesive energies of 22 transition metals missed by 0.4 eV per atom on average, and a compound carries its elements' errors in proportion.", "The states at the Fermi level are averaged over about 0.1 eV.", "A label such as Pd1 counts that element's sites, in the structure's order.", "The formation energy is relative to fcc Pd (ferromagnetic in r²SCAN, unlike the real metal; the moments lower that metal by about 10 meV per Pd atom), fcc Pt and hcp Zn.", "Our list of phases has no other structure of this formula, so none was compared."], "values": {"formation_energy_eV_per_atom": -0.15, "energy_above_hull_meV_per_atom": 7, "cohesive_energy_eV_per_atom": 4.82, "band_gap_eV": 0.0, "states_at_fermi_level_per_eV_per_atom": 1.47, "unenhanced_sommerfeld_coefficient_mJ_per_K2_per_mol_of_atoms": 3.46, "density_g_per_cm3": 16.38, "volume_Å3_per_atom": 14.94, "magnetic_order": "none", "formation_energy_with_spin_orbit_eV_per_atom": -0.149, "band_gap_with_spin_orbit_eV": 0.0, "states_at_fermi_level_with_spin_orbit_per_eV_per_atom": 1.41, "dimensions_of_bonding": 3, "is_polar": false, "nearest_neighbours_Å": {"Pd–Zn": 2.71, "Pd–Pt": 2.72, "Pt–Pt": 2.74, "Pd–Pd": 2.75}, "neighbours": {"Pd1": "4 Pd at 2.75 Å and 8 Pt at 2.78 Å [cuboctahedron]", "Pd2": "2 Zn at 2.71 Å, 8 Pt (2 at 2.72, 4 at 2.76 and 2 at 2.83 Å) and 2 Pd at 2.80 Å [cuboctahedron]", "Pd3": "4 Pd (2 at 2.75 and 2 at 2.80 Å) and 8 Pt (6 at 2.78 and 2 at 2.79 Å) [cuboctahedron]", "Pt1": "6 Pd (2 at 2.72, 2 at 2.78 and 2 at 2.79 Å), 4 Pt at 2.74 Å and 2 Zn at 2.76 Å [cuboctahedron]", "Pt2": "4 Pt (2 at 2.74 and 2 at 2.76 Å), 7 Pd (2 at 2.76, 4 at 2.78 and 1 at 2.83 Å) and 1 Zn at 2.76 Å [cuboctahedron]", "Zn": "4 Pd at 2.71 Å and 8 Pt at 2.76 Å [cuboctahedron]"}, "shortest_distances_of_other_pairs_Å": {"Zn–Zn": 3.88}, "lowest_mixture_of_other_formulas": [{"formula": "Pd2Pt5Zn", "space_group": "I4/mmm", "share_of_atoms": 0.5, "formation_energy_eV_per_atom": -0.222, "structure_is_from": "Alexandria"}, {"formula": "PdPt", "space_group": "R-3m", "share_of_atoms": 0.333, "formation_energy_eV_per_atom": -0.04, "structure_is_from": "the Materials Project"}, {"formula": "Pd6PtZn", "space_group": "Fm-3m", "share_of_atoms": 0.167, "formation_energy_eV_per_atom": -0.2, "structure_is_by_analogy": true}], "energy_above_that_mixture_meV_per_atom": 7}, "structure": {"cell": {"a": 3.879, "b": 7.895, "c": 11.704}, "sites": [["Pd", "2a", 0, 0, 0], ["Pd", "4i", 0, 0, 0.3384], ["Pd", "4j", 0.5, 0, 0.1665], ["Pt", "4h", 0, 0.2478, 0.5], ["Pt", "8l", 0, 0.2514, 0.1659], ["Zn", "2d", 0.5, 0, 0.5]], "relaxed_in": "r²SCAN", "before_relaxation": {"source": "a calculated one from the Alexandria database", "space_group": "Immm", "cell": {"a": 3.92, "b": 7.965, "c": 11.789}, "sites": [["Pd", "2a", 0, 0, 0], ["Pd", "4i", 0, 0, 0.3381], ["Pd", "4j", 0.5, 0, 0.1664], ["Pt", "4h", 0, 0.248, 0.5], ["Pt", "8l", 0, 0.2512, 0.1659], ["Zn", "2d", 0.5, 0, 0.5]]}}, "notes_on_the_results": {"notes": ["The relaxed crystal is itself among the listed phases, one from Alexandria.", "No lower state came from starting with parallel or opposed spins. The first, coarse run had moments, which died in the relaxation."]}, "run_times": {"relaxation_and_ground_state": ["The learned potential PET-MAD, first guess at the structure, which DFT may not use (12 atoms): 10 s on 4 vCPUs (AMD EPYC).", "r²SCAN single point, 2 runs (12 atoms): 14 s (48 k-points, spin-polarised) and 19 s (288 k-points, light settings) on 4 vCPUs (AMD EPYC).", "r²SCAN single point, 18 runs: from 9 s (12 atoms, 288 k-points, spin-polarised, light settings) to 27 s (24 atoms, 144 k-points, spin-polarised, light settings) on 16 vCPUs (AMD EPYC), summing to 4.6 min.", "r²SCAN relaxation, 2 runs (12 atoms, 288 k-points, spin-polarised, 5 steps): 29 to 32 s each on 16 vCPUs (AMD EPYC).", "r²SCAN single point with band energies (12 atoms, 288 k-points, bands at 192 k-points): 18 s on 16 vCPUs (AMD EPYC).", "r²SCAN single point with density of states (12 atoms, 128 k-points, 1,024-point k-mesh for the density of states): 13 s on 16 vCPUs (AMD EPYC).", "r²SCAN+SOC single point with density of states (12 atoms, 128 k-points, 1,024-point k-mesh for the density of states): 43 s on 16 vCPUs (AMD EPYC).", "Together these used 1.9 vCPU-hours."]}}